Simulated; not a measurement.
{"formula": "BaNi2(AsO4)2", "space_group": "R-3", "property": "magnetic ground state among collinear orders", "method": {"name": "r²SCAN+U (U = 2.4 eV on Ni)", "program": "dft", "known_error": "On oxides and halides with a U in our tests, it told rightly whether a magnet has a net moment or is an antiferromagnet in 158 of 184, missed measured ordered moments by 0.3 μB on average, and gave an order to 10 of 11 that really have none."}, "notes": ["The moments are spins alone, and a site's is that within a sphere whose radius is about 0.4 of its atom's shortest bond.", "A label such as O2 counts that element's sites, in the structure's order.", "In our tests on oxides of divalent Mn or Ni, the gap in r²SCAN with a U was mostly too narrow, by up to 1.8 eV."], "caution": "Some of these results are doubtful; see the notes after them.", "structure": {"cell": {"a": 4.961, "c": 23.681}, "sites": [["Ba", "3a", 0, 0, 0], ["Ni", "6c", 0, 0, 0.1688], ["As", "6c", 0, 0, 0.4268], ["O", "6c", 0, 0, 0.3566], ["O", "18f", 0.0099, 0.3341, 0.1157]], "relaxed_in": "r²SCAN+U (U = 2.4 eV on Ni)", "starting_structure": "a measured one from the Crystallography Open Database"}, "values": {"magnetic_order": "antiferromagnetic", "kind_of_order_is_decided_in_this_method": true, "net_moment_μB_per_formula_unit": 0.0, "site_moments_μB": {"Ni": [1.71, -1.71], "O2": [0.06, -0.06, 0.0]}, "list_of_orders": [{"order": "the ground state's order (spins opposed in 1/3 of the Ni–Ni pairs at 2.87 Å and none at 8.00 Å)", "energy_meV_per_magnetic_atom": -4.4}, {"order": "spins opposed in 1/3 of the Ni–Ni pairs at 2.87 Å and all at 8.00 Å", "energy_meV_per_magnetic_atom": -4.4}, {"order": "spins opposed in all of the Ni–Ni pairs at 2.87 Å and all at 8.00 Å", "energy_meV_per_magnetic_atom": -2.6}, {"order": "spins opposed in all of the Ni–Ni pairs at 2.87 Å and none at 8.00 Å", "energy_meV_per_magnetic_atom": -2.6}, {"order": "parallel spins", "energy_meV_per_magnetic_atom": 0}]}, "measured": ["The measured magnetic order is antiferromagnetic, in a zigzag pattern, at low temperature (quoted by Garlea and Sarkis, arXiv:2410.11083, 2024).", "A real order can be non-collinear, or repeat over a longer distance than any of the few arrangements that are calculated."], "ground_state": {"method": "r²SCAN+U", "program": "dft", "energy_above_hull_meV_per_atom": 0}, "notes_on_the_results": {"notes": ["By their coarse meshes of k-points, the list's energies can be several meV off.", "Spins are opposed in 1/3 of the Ni–Ni pairs at 2.87 Å. The spins form (101) layers 1.4 to 2.8 Å apart, two up and two down.", "This is the lowest state found from nine collinear starts. The list's distances and energies, per Ni, are from rougher runs with fewer k-points, on the structure relaxed from parallel spins. With the full k-points, and relaxed only where that promised a gain, this state lies 4.4 meV per Ni below parallel spins. The list leaves out further states, from 0.0 up."]}}